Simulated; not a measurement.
{"formula": "La(SeO4)F", "space_group": "C2/m", "property": "lattice thermal conductivity", "of": {"temperature_K": 600}, "method": {"name": "the phonons' Boltzmann equation with three-phonon, four-phonon and isotope scattering, and wave-like tunnelling between branches, on forces from r²SCAN", "program": "The DFT code, phono3py 4.13 and FourPhonon 1.3, with our own scripts for the force constants", "known_error": "In our tests near 300 K, some in PBEsol, crystals that were too anharmonic for this method or had imaginary modes came out at 0.3 to 4 times the measured value."}, "notes": ["The crystal is taken as perfectly ordered, and any mixing of its elements on one kind of site, as in a solid solution, would usually lower the conductivity, and greatly if their masses differ widely.", "An element's sites are numbered in the order in which the structure lists them.", "Wavevectors q are in the reciprocal axes of the conventional cell.", "The remaining notes are on the crystal's structure and ground state.", "The gap in r²SCAN is typically 20 to 30% too narrow, by our tests."], "caution": "Some of these results are doubtful; see the notes after them.", "values": {"conductivity_W_per_m_K": null}, "structure": {"cell": {"a": 9.522, "b": 7.518, "c": 6.933, "beta": 105.54}, "sites": [["La", "4i", 0.2081, 0, 0.1304], ["Se", "4i", 0.3503, 0, 0.726], ["O", "4i", 0.2475, 0, 0.4979], ["O", "4i", 0.4774, 0, 0.2639], ["O", "8j", 0.1898, 0.3291, 0.1462], ["F", "4i", 0.0257, 0, 0.827]], "relaxed_in": "r²SCAN", "starting_structure": "a calculated one from the Alexandria database"}, "ground_state": {"method": "r²SCAN", "program": "dft", "energy_above_hull_meV_per_atom": 17, "magnetic_order": "none"}, "notes_on_the_results": {"notes": ["The conductivity isn't settled, since the calculation gives its phonons a mean width of 25.2% of their frequencies, counting none as over 100%, which is too wide for the method, whose limit is 8%. That width may be the method's error, since the crystal has stiff bonds, with phonons up to 990 cm⁻¹, and where such bonds swing, as in a molecular ion, this method can overstate four-phonon scattering. Without four-phonon scattering, whose calculated rates are unsure once they are so high, the mean width would be 5.8%. The fitted force constants give no imaginary phonon.", "The solution itself came to 0.68 W/(m K), as a mean over directions. That and the figures below may be far off, and count as no values. In our tests, crystals that were too anharmonic mostly came out at 0.4 to 0.9 times their measured conductivities, but CuI at 4 times. The force constants were fitted to the forces in 100 randomly displaced supercells, with Born charges found by perturbation theory with r²SCAN.", "By direction, the solution came to 0.78 W/(m K) along a, 0.51 along b and 0.72 along c, and its principal values are 0.51, 0.71 and 0.80. The lowest lies along b.", "The heat capacity is 2.23 MJ/(m³ K). In displacements as large as classical thermal motion's, the cubic forces are 22% of the harmonic ones. The strongest bonds set that figure, which says little of a loosely held atom. Over all the modes, most of which carry little heat, the phonons' widths are on average 25.2% of their frequencies, and would be 5.8% without four-phonon scattering. Four-phonon collisions make 61% of the scattering of those that carry the heat.", "Half of the heat is carried by phonons below 70 cm⁻¹, and nine tenths below 468, in a spectrum that reaches 990 and whose widest gap runs from 494 to 791. Half is carried by free paths of over 0.68 nm, in modes that hold 2.5% of the heat capacity. Half is carried by phonons that are faster than 2.1 km/s, and half by those that live longer than 0.37 ps. These medians follow whichever modes still carry the heat, so more scattering can raise them.", "By frequency, in steps of 100 cm⁻¹ from zero, the shares of the heat are 61, 13, 2, 9, 7, 0, 0, 0 and 4%, with 3% above 900. By branch, counted from the lowest at each wavevector, the first 6 carry 15, 21, 8, 10, 3 and 2%, and the other 36 together 41%.", "These are the 8 modes with the largest shares of the heat on this mesh of 630 wavevectors, each with its number of equivalent wavevectors, its frequency, speed and lifetime, and their joint share: branch 2 at q = (1/5, 0, 0), ×2, 17 cm⁻¹, 2.3 km/s, 13 ps, 3.9%; branch 2 at q = (0, 0, 1/9), ×2, 12 cm⁻¹, 2.3 km/s, 12 ps, 2.8%; branch 1 at q = (0, 1/7, 1/9), ×4, 14 cm⁻¹, 2.1 km/s, 4.0 ps, 1.5%; branch 2 at q = (1/5, 1/7, 0), ×4, 33 cm⁻¹, 3.2 km/s, 1.6 ps, 1.5%; branch 2 at q = (1/5, 0, −1/9), ×2, 22 cm⁻¹, 2.8 km/s, 3.2 ps, 1.3%; branch 1 at q = (0, 0, 1/9), ×2, 7 cm⁻¹, 1.2 km/s, 20 ps, 1.2%; branch 2 at q = (0, 1/7, 1/9), ×4, 28 cm⁻¹, 4.0 km/s, 0.70 ps, 0.9%; branch 2 at q = (1/5, 1/7, −1/9), ×4, 31 cm⁻¹, 3.0 km/s, 1.1 ps, 0.9%. The modes nearest Γ also stand for the longer waves that the mesh misses, so their shares, and those of the lowest frequencies, depend on the mesh. The four-phonon rates are sampled at random, so the lifetime and share of a mode that is scattered mostly that way can be far off.", "It would be 124% higher without four-phonon scattering, the same with one isotope of each element, and the same by relaxation times, which treat every collision as resisting the flow. The rise without four-phonon scattering is more than those collisions' share suggests, partly since it rests on modes with little other scattering, which are sampled coarsely. Tunnelling between modes gives 70% of it, or 0.48 W/(m K), which is left out of the shares of the heat above. Our own correction for the longest sound waves, which phono3py's mesh samples poorly, gives 2% of the conductivity. In grains of 100 nm, whose walls scatter every phonon, it is 0.67 W/(m K), or 99% as much. That includes 0.48 W/(m K) of tunnelling, which was calculated again with the walls' scattering added to the modes' widths. Of the heat in those grains, tunnelling aside, half is carried below 73 cm⁻¹ and nine tenths below 471, and the lowest three branches carry 42%. With tunnelling, the conductivity within such a grain is 0.77 W/(m K) along a, 0.51 along b and 0.71 along c. Tunnelling isn't calculated again for the mean values without four-phonon scattering and with one isotope of each element, but is held at 0.48 W/(m K).", "By the fitted force constants, the lowest optical mode at Γ is 48 cm⁻¹, moving the atoms mostly along b, with 82% of its kinetic energy on F and 17% on O; and the lowest mode of the waves that double the cell, at q = (0, 0, 1/2), is 22 cm⁻¹, moving the atoms mostly along b, with 44% of its kinetic energy on La, 28% on Se and 22% on O (11% on O3). Under 40 cm⁻¹ the fit can be off by tens of cm⁻¹, and can hide a weak instability. A mode can be low because its atoms are heavy, so these shares needn't show which atom is held most loosely.", "At 600 K its phonons are strongly damped. Heat then also shifts their frequencies, which is left out, and can change the value by a third or more. The widths and the four-phonon share may be too high, and the conductivity too low, since the crystal has stiff bonds, with phonons up to 990 cm⁻¹, and where such bonds swing, as in a molecular ion, this method can overstate four-phonon scattering.", "A separate calculation of its harmonic spectrum, by frozen waves, found no imaginary mode at its own wavevectors."]}, "run_times": {"this_property": ["Drawing of randomly displaced supercells: 2 s on 4 vCPUs (AMD EPYC).", "r²SCAN single point, 56 runs: from 8 s (70 atoms, 4 k-points) to 19 s (70 atoms, 9 k-points) on 16 vCPUs (AMD EPYC), summing to 9.9 min.", "r²SCAN single point, 48 runs: from 14 s (56 atoms, 2 k-points) to 25 s (42 atoms, 2×2×2 k-mesh) on 4 vCPUs (AMD EPYC), summing to 16 min.", "r²SCAN DFPT permittivity and Born charges with their ground state (14 atoms, 45 k-points, further k-points of its own for the field's response): 18 s on 16 vCPUs (Intel Xeon).", "phono3py and FourPhonon, phonon Boltzmann transport with three-phonon scattering and randomly sampled four-phonon processes, after a fit of force constants to given forces (14 atoms, 630 three-phonon q-points): 5.6 min on 16 vCPUs (AMD EPYC).", "Together these used 5.3 vCPU-hours."]}}